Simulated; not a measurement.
{"formula": "IrSb3", "space_group": "Im-3", "property": "sound speeds, the Debye temperature, and rough estimates of the thermal conductivity", "method": {"name": "Christoffel's equation for sound, starting from the crystal as relaxed in r²SCAN+D3", "program": "dft", "run_in": "r²SCAN+D3", "by_quantity": ["Debye temperature, longitudinal speed of sound, transverse speed of sound: r²SCAN+D3, from the elastic constants"], "in_general": "The elastic constants, from strained cells in the ground state's own method, give the speeds and the Debye temperature. Cahill's model gives the conductivity of a glass, and Slack's formula a rough one for the crystal, with no scattering calculated and the anharmonicity guessed from Poisson's ratio. In our test on 51 measured crystals, with r²SCAN's elastic constants, Slack's was typically off by a factor of 2.6, either way. The ground state's own program gives the stresses. Our own scripts fit the elastic constants to them, and apply the published formulas."}, "values": {"longitudinal_sound_speed_of_a_polycrystal_in_km/s": 4.72, "shear_sound_speed_of_a_polycrystal_in_km/s": 2.76, "Debye_mean_of_the_sound_speeds_in_km/s": 3.05, "highest_sound_speed_in_any_direction_in_km/s": 4.96, "lowest_sound_speed_in_any_direction_in_km/s": 2.58, "acoustic_impedance_of_a_polycrystal_in_MRayl": 43.7, "Debye_temperature_from_the_elastic_constants_in_K": 310, "least_lattice_thermal_conductivity_at_300_K_by_Cahill's_model_in_W/(m_K)": 0.62, "lattice_thermal_conductivity_at_300_K_by_Slack's_formula_in_W/(m_K)": 9.6}, "structure": {"cell": {"a": 9.282}, "sites": [["Ir", "8c", 0.25, 0.25, 0.25], ["Sb", "24g", 0, 0.1532, 0.3398]], "relaxed_in": "r²SCAN+D3", "starting_structure": "a measured one from the Crystallography Open Database"}, "notes_on_the_results": {"notes": ["Sound, from the elastic constants by the DFT code's r²SCAN+D3: in a polycrystal 4.72 km/s lengthwise and 2.76 in shear, from a bulk modulus of 113 GPa, a shear modulus of 70.3 GPa and a density of 9.26 g/cm³. Its acoustic impedance is 43.7 MRayl.", "The three waves' speeds in km/s are 4.96, 2.58 and 2.58 along a. Over all directions they range from 2.58 to 4.96.", "Debye temperature: 310 K, from a mean speed of 3.05 km/s, which is over the single crystal's directions and weights the slowest waves most.", "Cahill's model gives 0.62 W/(m K) at 300 K for the conductivity that its lattice would have as a glass, which is roughly the least that it could have.", "Slack's formula gives 9.6 W/(m K) at 300 K, for 16 atoms in the primitive cell and a Grüneisen parameter of 1.46, which is only guessed from Poisson's ratio, 0.24. No scattering of phonons was calculated."]}, "run_times": {"this_calculation": ["r²SCAN+D3 relaxation in a fixed cell for the elastic constants, 2 runs (16 atoms, 9×9×9 k-mesh, 5 steps): 3.1 to 3.2 min each on 16 vCPUs (AMD EPYC)."]}}